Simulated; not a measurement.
{"material": "amorphous B₀.₇Nb₀.₃O₁.₈ on 4H-SiC", "family": "amorphous insulators on GaN and silicon carbide", "design": {"channel": "4H-SiC", "host": "B", "guest": "Nb", "share": 0.3, "nitrogen": 0}, "what": "one periodic stack of amorphous B₀.₇Nb₀.₃O₁.₈ and 4H-SiC(0001), with two interfaces", "formula": "Nb12B28C120H24O84Si120", "method": "Quenched from the melt with the learned potential PET-MAD, and partly relaxed in r²SCAN with the channel's inner planes held. The barriers use this stack's line-up, HSE06 edges for the channel, and dielectric-dependent PBE0 edges for the vibrating glass. The channel is two mirrored halves, whose backs are capped with hydrogen and face each other across a gap.", "check_against_measurements": {"summary": "Barriers for holes were compared with 18 photoemission values from three groups, mostly of simple oxides on GaN. A change of insulator within one group's values was 0.63 eV off, against 1.03 eV for predicting no change, but among the metal oxides alone it was hardly better than predicting no change. Barriers for electrons failed the same check (1.6 eV off, no better than no change), and oxynitrides, the interface's own dipole and the other properties are unchecked.", "properties": {"barrier for holes": {"bar": "missed, with an error in a change of 0.63 eV, where 0.5 was allowed and predicting no change gives 1.03", "least_change_taken_as_resolved": "0.65 eV"}}, "failed": {"barrier for electrons": "an error in a change of 1.63 eV, against a bar of 0.50 and 1.60 for predicting no change"}}, "known_limit": "Against 12 measured cases on GaN and SiC, ten of this method's conduction edges were within about 0.8 eV, as often high as low. MgO's was about 3 eV too low, and that of an oxide of Al and Ti 1.5 eV too high. So a change in the barrier for electrons between insulators was no better than predicting none.", "caveats": ["By our own rule, a cell is partly crystallised if its cations' strongest Bragg peak is over half a perfect crystal's. Glassy ones have 0.15 to 0.4 of it, and some lie between.", "The hybrid's gaps of these glasses can miss those of real films by about 2 eV either way. Silica's is 9.9 eV against a measured 8.9 (Afanas'ev and Stesmans, 2000), and MgO's barriers on GaN are 2.3 eV for holes and 0.1 for electrons, against a measured 1.2 and 2.8 (Supardan and colleagues, 2019)."], "quench_ps": 13.8, "partly_crystallised": false, "strongest_bragg_peak_of_the_cations": 0.211, "barriers_ev": {"electrons": 0.742, "holes": 2.95}, "r2scan_gap_at_one_k_point_ev": 2.184, "largest_force_left_ev_angstrom": 0.374, "structure_from_learned_potential": {"lattice_angstrom": [[9.228, 5.328, 0.0], [-9.228, 5.328, 0.0], [0.0, 0.0, 48.618]], "sites_fractional": [["Si", 0.0022, 0.5042, 0.5636], ["Si", 0.1599, 0.8338, 0.5625], ["Si", 0.9953, 0.9931, 0.5604], ["Si", 0.1624, 0.3357, 0.5647], ["Si", 0.3306, 0.6714, 0.5633], ["Si", 0.3275, 0.1678, 0.5646], ["Si", 0.4999, 0.5062, 0.565], ["Si", 0.6619, 0.8381, 0.563], ["Si", 0.494, 0.9988, 0.5611], ["Si", 0.6674, 0.3269, 0.5655], ["Si", 0.8348, 0.6698, 0.5636], ["Si", 0.8459, 0.1657, 0.5644], ["C", 0.1655, 0.6699, 0.5501], ["C", 0.3278, 0.0026, 0.5504], ["C", 0.1628, 0.1683, 0.551], ["C", 0.3315, 0.5017, 0.552], ["C", 0.4955, 0.833, 0.5492], ["C", 0.5004, 0.335, 0.5532], ["C", 0.6661, 0.6697, 0.5518], ["C", 0.8307, 0.9974, 0.5495], ["C", 0.6703, 0.1638, 0.5518], ["C", 0.8303, 0.4982, 0.5524], ["C", 0.9975, 0.8295, 0.5478], ["C", 0.0002, 0.3376, 0.5504], ["Si", 0.1665, 0.6673, 0.5116], ["Si", 0.3316, 0.0005, 0.5117], ["Si", 0.1664, 0.1674, 0.512], ["Si", 0.3328, 0.5001, 0.5124], ["Si", 0.4991, 0.833, 0.5112], ["Si", 0.5003, 0.3339, 0.5129], ["Si", 0.6667, 0.6674, 0.5123], ["Si", 0.8323, 0.9995, 0.5113], ["Si", 0.6683, 0.1665, 0.5124], ["Si", 0.8326, 0.4993, 0.5126], ["Si", 0.9996, 0.8322, 0.5106], ["Si", 0.9999, 0.3341, 0.5119], ["C", 0.1667, 0.5, 0.499], ["C", 0.3333, 0.8333, 0.499], ["C", 0.1667, 1.0, 0.499], ["C", 0.3333, 0.3333, 0.499], ["C", 0.5, 0.6667, 0.499], ["C", 0.5, 0.1667, 0.499], ["C", 0.6667, 0.5, 0.499], ["C", 0.8333, 0.8333, 0.499], ["C", 0.6667, 1.0, 0.499], ["C", 0.8333, 0.3333, 0.499], ["C", 0.0, 0.6667, 0.499], ["C", 0.0, 0.1667, 0.499], ["Si", 0.1667, 0.5, 0.4601], ["Si", 0.3333, 0.8333, 0.4601], ["Si", 0.1667, 1.0, 0.4601], ["Si", 0.3333, 0.3333, 0.4601], ["Si", 0.5, 0.6667, 0.4601], ["Si", 0.5, 0.1667, 0.4601], ["Si", 0.6667, 0.5, 0.4601], ["Si", 0.8333, 0.8333, 0.4601], ["Si", 0.6667, 1.0, 0.4601], ["Si", 0.8333, 0.3333, 0.4601], ["Si", 0.0, 0.6667, 0.4601], ["Si", 0.0, 0.1667, 0.4601], ["C", 0.1667, 0.6667, 0.4471], ["C", 0.3333, 0.0, 0.4471], ["C", 0.1667, 0.1667, 0.4471], ["C", 0.3333, 0.5, 0.4471], ["C", 0.5, 0.8333, 0.4471], ["C", 0.5, 0.3333, 0.4471], ["C", 0.6667, 0.6667, 0.4471], ["C", 0.8333, 0.0, 0.4471], ["C", 0.6667, 0.1667, 0.4471], ["C", 0.8333, 0.5, 0.4471], ["C", 0.0, 0.8333, 0.4471], ["C", 0.0, 0.3333, 0.4471], ["Si", 0.1667, 0.6667, 0.4083], ["Si", 0.3333, 0.0, 0.4083], ["Si", 0.1667, 0.1667, 0.4083], ["Si", 0.3333, 0.5, 0.4083], ["Si", 0.5, 0.8333, 0.4083], ["Si", 0.5, 0.3333, 0.4083], ["Si", 0.6667, 0.6667, 0.4083], ["Si", 0.8333, 0.0, 0.4083], ["Si", 0.6667, 0.1667, 0.4083], ["Si", 0.8333, 0.5, 0.4083], ["Si", 0.0, 0.8333, 0.4083], ["Si", 0.0, 0.3333, 0.4083], ["C", 1.0, 0.5, 0.3955], ["C", 0.1667, 0.8333, 0.3955], ["C", 0.0, 0.0, 0.3955], ["C", 0.1667, 0.3333, 0.3955], ["C", 0.3333, 0.6667, 0.3955], ["C", 0.3333, 0.1667, 0.3955], ["C", 0.5, 0.5, 0.3955], ["C", 0.6667, 0.8333, 0.3955], ["C", 0.5, 1.0, 0.3955], ["C", 0.6667, 0.3333, 0.3955], ["C", 0.8333, 0.6667, 0.3955], ["C", 0.8333, 0.1667, 0.3955], ["Si", 1.0, 0.5, 0.3565], ["Si", 0.1667, 0.8333, 0.3565], ["Si", 0.0, 0.0, 0.3565], ["Si", 0.1667, 0.3333, 0.3565], ["Si", 0.3333, 0.6667, 0.3565], ["Si", 0.3333, 0.1667, 0.3565], ["Si", 0.5, 0.5, 0.3565], ["Si", 0.6667, 0.8333, 0.3565], ["Si", 0.5, 1.0, 0.3565], ["Si", 0.6667, 0.3333, 0.3565], ["Si", 0.8333, 0.6667, 0.3565], ["Si", 0.8333, 0.1667, 0.3565], ["C", 0.1667, 0.6667, 0.3435], ["C", 0.3333, 0.0, 0.3435], ["C", 0.1667, 0.1667, 0.3435], ["C", 0.3333, 0.5, 0.3435], ["C", 0.5, 0.8333, 0.3435], ["C", 0.5, 0.3333, 0.3435], ["C", 0.6667, 0.6667, 0.3435], ["C", 0.8333, 0.0, 0.3435], ["C", 0.6667, 0.1667, 0.3435], ["C", 0.8333, 0.5, 0.3435], ["C", 0.0, 0.8333, 0.3435], ["C", 0.0, 0.3333, 0.3435], ["H", 0.1667, 0.6667, 0.3215], ["H", 0.3333, 0.0, 0.3215], ["H", 0.1667, 0.1667, 0.3215], ["H", 0.3333, 0.5, 0.3215], ["H", 0.5, 0.8333, 0.3215], ["H", 0.5, 0.3333, 0.3215], ["H", 0.6667, 0.6667, 0.3215], ["H", 0.8333, 0.0, 0.3215], ["H", 0.6667, 0.1667, 0.3215], ["H", 0.8333, 0.5, 0.3215], ["H", 0.0, 0.8333, 0.3215], ["H", 0.0, 0.3333, 0.3215], ["Si", 0.0012, 0.5011, 0.9999], ["Si", 0.1709, 0.844, 0.999], ["Si", 0.9974, 0.9954, 0.9999], ["Si", 0.1649, 0.335, 0.9992], ["Si", 0.3353, 0.6704, 0.9995], ["Si", 0.3439, 0.1722, 0.0014], ["Si", 0.5014, 0.5035, 0.9998], ["Si", 0.6702, 0.8403, 0.9976], ["Si", 0.4948, 0.9967, 0.9988], ["Si", 0.6668, 0.3374, 0.0014], ["Si", 0.8386, 0.6714, 0.001], ["Si", 0.83, 0.171, 0.0015], ["C", 0.1679, 0.672, 0.0114], ["C", 0.3351, 0.0029, 0.0139], ["C", 0.1687, 0.1673, 0.0105], ["C", 0.3322, 0.5011, 0.0121], ["C", 0.5026, 0.8348, 0.0122], ["C", 0.5028, 0.3401, 0.0144], ["C", 0.669, 0.6718, 0.0118], ["C", 0.8347, 0.0038, 0.0125], ["C", 0.6616, 0.1663, 0.0131], ["C", 0.8353, 0.5025, 0.0127], ["C", 0.0033, 0.8359, 0.014], ["C", 0.0009, 0.3354, 0.0137], ["Si", 0.1669, 0.668, 0.0511], ["Si", 0.3337, 0.0001, 0.052], ["Si", 0.1667, 0.1666, 0.0511], ["Si", 0.3329, 0.5002, 0.0514], ["Si", 0.5008, 0.8337, 0.0512], ["Si", 0.5005, 0.3346, 0.0524], ["Si", 0.6668, 0.668, 0.0512], ["Si", 0.8331, 0.0001, 0.0515], ["Si", 0.665, 0.1659, 0.0518], ["Si", 0.8338, 0.5004, 0.0518], ["Si", 0.001, 0.8339, 0.0521], ["Si", 0.0005, 0.3338, 0.052], ["C", 0.1667, 0.5, 0.0646], ["C", 0.3333, 0.8333, 0.0646], ["C", 0.1667, 1.0, 0.0646], ["C", 0.3333, 0.3333, 0.0646], ["C", 0.5, 0.6667, 0.0646], ["C", 0.5, 0.1667, 0.0646], ["C", 0.6667, 0.5, 0.0646], ["C", 0.8333, 0.8333, 0.0646], ["C", 0.6667, 1.0, 0.0646], ["C", 0.8333, 0.3333, 0.0646], ["C", 0.0, 0.6667, 0.0646], ["C", 0.0, 0.1667, 0.0646], ["Si", 0.1667, 0.5, 0.1036], ["Si", 0.3333, 0.8333, 0.1036], ["Si", 0.1667, 1.0, 0.1036], ["Si", 0.3333, 0.3333, 0.1036], ["Si", 0.5, 0.6667, 0.1036], ["Si", 0.5, 0.1667, 0.1036], ["Si", 0.6667, 0.5, 0.1036], ["Si", 0.8333, 0.8333, 0.1036], ["Si", 0.6667, 1.0, 0.1036], ["Si", 0.8333, 0.3333, 0.1036], ["Si", 0.0, 0.6667, 0.1036], ["Si", 0.0, 0.1667, 0.1036], ["C", 0.1667, 0.6667, 0.1165], ["C", 0.3333, 0.0, 0.1165], ["C", 0.1667, 0.1667, 0.1165], ["C", 0.3333, 0.5, 0.1165], ["C", 0.5, 0.8333, 0.1165], ["C", 0.5, 0.3333, 0.1165], ["C", 0.6667, 0.6667, 0.1165], ["C", 0.8333, 0.0, 0.1165], ["C", 0.6667, 0.1667, 0.1165], ["C", 0.8333, 0.5, 0.1165], ["C", 0.0, 0.8333, 0.1165], ["C", 0.0, 0.3333, 0.1165], ["Si", 0.1667, 0.6667, 0.1554], ["Si", 0.3333, 0.0, 0.1554], ["Si", 0.1667, 0.1667, 0.1554], ["Si", 0.3333, 0.5, 0.1554], ["Si", 0.5, 0.8333, 0.1554], ["Si", 0.5, 0.3333, 0.1554], ["Si", 0.6667, 0.6667, 0.1554], ["Si", 0.8333, 0.0, 0.1554], ["Si", 0.6667, 0.1667, 0.1554], ["Si", 0.8333, 0.5, 0.1554], ["Si", 0.0, 0.8333, 0.1554], ["Si", 0.0, 0.3333, 0.1554], ["C", 1.0, 0.5, 0.1682], ["C", 0.1667, 0.8333, 0.1682], ["C", 0.0, 0.0, 0.1682], ["C", 0.1667, 0.3333, 0.1682], ["C", 0.3333, 0.6667, 0.1682], ["C", 0.3333, 0.1667, 0.1682], ["C", 0.5, 0.5, 0.1682], ["C", 0.6667, 0.8333, 0.1682], ["C", 0.5, 1.0, 0.1682], ["C", 0.6667, 0.3333, 0.1682], ["C", 0.8333, 0.6667, 0.1682], ["C", 0.8333, 0.1667, 0.1682], ["Si", 1.0, 0.5, 0.2072], ["Si", 0.1667, 0.8333, 0.2072], ["Si", 0.0, 0.0, 0.2072], ["Si", 0.1667, 0.3333, 0.2072], ["Si", 0.3333, 0.6667, 0.2072], ["Si", 0.3333, 0.1667, 0.2072], ["Si", 0.5, 0.5, 0.2072], ["Si", 0.6667, 0.8333, 0.2072], ["Si", 0.5, 1.0, 0.2072], ["Si", 0.6667, 0.3333, 0.2072], ["Si", 0.8333, 0.6667, 0.2072], ["Si", 0.8333, 0.1667, 0.2072], ["C", 0.1667, 0.6667, 0.2201], ["C", 0.3333, 0.0, 0.2201], ["C", 0.1667, 0.1667, 0.2201], ["C", 0.3333, 0.5, 0.2201], ["C", 0.5, 0.8333, 0.2201], ["C", 0.5, 0.3333, 0.2201], ["C", 0.6667, 0.6667, 0.2201], ["C", 0.8333, 0.0, 0.2201], ["C", 0.6667, 0.1667, 0.2201], ["C", 0.8333, 0.5, 0.2201], ["C", 0.0, 0.8333, 0.2201], ["C", 0.0, 0.3333, 0.2201], ["H", 0.1667, 0.6667, 0.2421], ["H", 0.3333, 0.0, 0.2421], ["H", 0.1667, 0.1667, 0.2421], ["H", 0.3333, 0.5, 0.2421], ["H", 0.5, 0.8333, 0.2421], ["H", 0.5, 0.3333, 0.2421], ["H", 0.6667, 0.6667, 0.2421], ["H", 0.8333, 0.0, 0.2421], ["H", 0.6667, 0.1667, 0.2421], ["H", 0.8333, 0.5, 0.2421], ["H", 0.0, 0.8333, 0.2421], ["H", 0.0, 0.3333, 0.2421], ["Nb", 0.5141, 0.8877, 0.6208], ["O", 0.6365, 0.4967, 0.6886], ["O", 0.0579, 0.6723, 0.8789], ["O", 0.0427, 0.524, 0.7105], ["Nb", 0.7892, 0.1076, 0.6672], ["O", 0.7004, 0.0455, 0.8621], ["O", 0.1829, 0.0389, 0.7926], ["O", 0.4682, 0.9768, 0.9659], ["O", 0.6752, 0.3049, 0.8815], ["O", 0.1289, 0.1742, 0.8529], ["O", 0.3367, 0.8717, 0.9166], ["B", 0.9892, 0.8327, 0.6039], ["O", 0.3617, 0.8441, 0.8022], ["O", 0.9158, 0.1296, 0.9262], ["B", 0.3074, 0.53, 0.8355], ["O", 0.9789, 0.3989, 0.9122], ["B", 0.4596, 0.5389, 0.6244], ["O", 0.1498, 0.338, 0.5982], ["B", 0.9178, 0.4144, 0.7011], ["O", 0.2621, 0.1108, 0.9139], ["O", 0.8605, 0.0816, 0.6961], ["O", 0.5218, 0.8425, 0.836], ["O", 0.1848, 0.2067, 0.7014], ["B", 0.1107, 0.4815, 0.7314], ["O", 0.1406, 0.5164, 0.6487], ["B", 0.4609, 0.4885, 0.9394], ["O", 0.3783, 0.4174, 0.6391], ["O", 0.9858, 0.9527, 0.5924], ["O", 0.1145, 0.7749, 0.7746], ["O", 0.6544, 0.3383, 0.9677], ["B", 0.4121, 0.7681, 0.8167], ["O", 0.3162, 0.17, 0.5982], ["B", 0.5799, 0.1974, 0.8124], ["O", 0.6496, 0.1054, 0.6288], ["Nb", 0.097, 0.5366, 0.8822], ["B", 0.0204, 0.3888, 0.6541], ["O", 0.9888, 0.8715, 0.6345], ["O", 0.9701, 0.2692, 0.6382], ["O", 0.0635, 0.166, 0.8052], ["B", 0.1564, 0.1526, 0.7879], ["O", 0.6475, 0.147, 0.685], ["O", 0.0163, 0.6785, 0.6466], ["O", 0.0908, 0.5394, 0.7593], ["B", 0.5303, 0.243, 0.9549], ["O", 0.5465, 0.1935, 0.7245], ["O", 0.3289, 0.6943, 0.597], ["B", 0.8133, 0.004, 0.8634], ["O", 0.3661, 0.625, 0.8133], ["O", 0.6259, 0.7093, 0.6809], ["O", 0.5031, 0.6757, 0.637], ["B", 0.576, 0.756, 0.6606], ["O", 0.8631, 0.8149, 0.9278], ["B", 0.0299, 0.1266, 0.8322], ["O", 0.3376, 0.672, 0.9658], ["O", 0.238, 0.5654, 0.8544], ["Nb", 0.9825, 0.3186, 0.9454], ["O", 0.8598, 0.6913, 0.9676], ["Nb", 0.7516, 0.271, 0.854], ["Nb", 0.3308, 0.2169, 0.6369], ["B", 0.4944, 0.4037, 0.6976], ["O", 0.974, 0.9574, 0.9666], ["O", 0.6736, 0.303, 0.5989], ["O", 0.2618, 0.529, 0.7274], ["O", 0.2184, 0.2396, 0.7658], ["Nb", 0.3281, 0.0059, 0.9377], ["O", 0.8634, 0.6964, 0.5969], ["B", 0.6607, 0.2295, 0.7072], ["O", 0.6721, 0.3296, 0.8224], ["O", 0.5917, 0.8903, 0.9148], ["O", 0.2237, 0.0804, 0.6633], ["O", 0.5037, 0.5335, 0.5985], ["B", 0.101, 0.6559, 0.7668], ["O", 0.6144, 0.0936, 0.8236], ["B", 0.9455, 0.7502, 0.6525], ["O", 0.9963, 0.4806, 0.9665], ["Nb", 0.4105, 0.7368, 0.9299], ["O", 0.4165, 0.2838, 0.6808], ["O", 0.8866, 0.0401, 0.8388], ["O", 0.1255, 0.8244, 0.5969], ["O", 0.3936, 0.3554, 0.9277], ["O", 0.5195, 0.1781, 0.9309], ["O", 0.0826, 0.137, 0.6276], ["B", 0.0263, 0.2285, 0.6132], ["O", 0.4976, 0.4963, 0.9667], ["B", 0.2776, 0.156, 0.6902], ["O", 0.3889, 0.1834, 0.9682], ["O", 0.9492, 0.3795, 0.8563], ["B", 0.9707, 0.003, 0.6359], ["O", 0.8232, 0.1881, 0.9681], ["O", 0.6828, 0.859, 0.964], ["O", 0.7877, 0.354, 0.714], ["B", 0.3245, 0.2562, 0.9072], ["O", 0.1472, 0.3333, 0.9649], ["Nb", 0.7788, 0.936, 0.9257], ["O", 0.5072, 0.2164, 0.6354], ["O", 0.842, 0.7083, 0.6715], ["B", 0.7013, 0.6358, 0.6808], ["B", 0.904, 0.8193, 0.9543], ["O", 0.3679, 0.9906, 0.7479], ["O", 0.4948, 0.6139, 0.9262], ["B", 0.6027, 0.984, 0.8402], ["Nb", 0.3049, 0.966, 0.7833], ["O", 0.6384, 0.859, 0.5958], ["O", 0.4652, 0.987, 0.5941], ["O", 0.3152, 0.406, 0.8374], ["O", 0.4658, 0.148, 0.7959], ["O", 0.845, 0.9794, 0.6449], ["Nb", 0.1561, 0.6631, 0.6245], ["O", 0.1829, 0.8796, 0.9656], ["O", 0.8984, 0.1581, 0.5956], ["O", 0.3275, 0.3125, 0.8814], ["O", 0.0428, 0.324, 0.7336], ["O", 0.4354, 0.4197, 0.7205], ["B", 0.4056, 0.0861, 0.7253], ["B", 0.6096, 0.2057, 0.6204], ["O", 0.3284, 0.8211, 0.6385], ["O", 0.5914, 0.892, 0.6597], ["O", 0.9189, 0.3539, 0.675], ["O", 0.8254, 0.9405, 0.8852], ["Nb", 0.2251, 0.3328, 0.7314], ["B", 0.2585, 0.2982, 0.8573], ["O", 0.2566, 0.605, 0.9094], ["O", 0.0284, 0.5282, 0.597], ["O", 0.2966, 0.064, 0.709]]}, "structure_after_r2scan": {"lattice_angstrom": [[9.228, 5.328, 0.0], [-9.228, 5.328, 0.0], [0.0, 0.0, 48.618]], "sites_fractional": [["Si", 0.0031, 0.5026, 0.5637], ["Si", 0.1614, 0.8322, 0.5624], ["Si", 0.9961, 0.992, 0.5608], ["Si", 0.1637, 0.3343, 0.5646], ["Si", 0.3315, 0.6698, 0.5632], ["Si", 0.3288, 0.1662, 0.5646], ["Si", 0.5002, 0.5036, 0.5649], ["Si", 0.6625, 0.8365, 0.5629], ["Si", 0.495, 0.9979, 0.5614], ["Si", 0.6685, 0.3256, 0.5656], ["Si", 0.835, 0.6679, 0.5637], ["Si", 0.8471, 0.1645, 0.5645], ["C", 0.1663, 0.6684, 0.5501], ["C", 0.3289, 0.0011, 0.5505], ["C", 0.1637, 0.1668, 0.5512], ["C", 0.3326, 0.5005, 0.552], ["C", 0.4963, 0.8323, 0.5493], ["C", 0.5014, 0.3336, 0.5532], ["C", 0.6664, 0.668, 0.5519], ["C", 0.8316, 0.9962, 0.5496], ["C", 0.6709, 0.1626, 0.5519], ["C", 0.8312, 0.497, 0.5525], ["C", 0.9984, 0.8287, 0.5481], ["C", 0.0012, 0.3364, 0.5505], ["Si", 0.1666, 0.6671, 0.5116], ["Si", 0.3317, 0.0001, 0.5117], ["Si", 0.1663, 0.167, 0.5121], ["Si", 0.3329, 0.4999, 0.5124], ["Si", 0.4992, 0.8328, 0.5112], ["Si", 0.5005, 0.3335, 0.5129], ["Si", 0.6669, 0.6671, 0.5123], ["Si", 0.8325, 0.9992, 0.5114], ["Si", 0.6684, 0.1661, 0.5124], ["Si", 0.8327, 0.4991, 0.5126], ["Si", 0.9997, 0.8321, 0.5107], ["Si", 1.0, 0.3338, 0.512], ["C", 0.1667, 0.5, 0.499], ["C", 0.3333, 0.8333, 0.499], ["C", 0.1667, 1.0, 0.499], ["C", 0.3333, 0.3333, 0.499], ["C", 0.5, 0.6667, 0.499], ["C", 0.5, 0.1667, 0.499], ["C", 0.6667, 0.5, 0.499], ["C", 0.8333, 0.8333, 0.499], ["C", 0.6667, 1.0, 0.499], ["C", 0.8333, 0.3333, 0.499], ["C", 0.0, 0.6667, 0.499], ["C", 0.0, 0.1667, 0.499], ["Si", 0.1667, 0.5, 0.4601], ["Si", 0.3333, 0.8333, 0.4601], ["Si", 0.1667, 1.0, 0.4601], ["Si", 0.3333, 0.3333, 0.4601], ["Si", 0.5, 0.6667, 0.4601], ["Si", 0.5, 0.1667, 0.4601], ["Si", 0.6667, 0.5, 0.4601], ["Si", 0.8333, 0.8333, 0.4601], ["Si", 0.6667, 1.0, 0.4601], ["Si", 0.8333, 0.3333, 0.4601], ["Si", 0.0, 0.6667, 0.4601], ["Si", 0.0, 0.1667, 0.4601], ["C", 0.1667, 0.6667, 0.4471], ["C", 0.3333, 0.0, 0.4471], ["C", 0.1667, 0.1667, 0.4471], ["C", 0.3333, 0.5, 0.4471], ["C", 0.5, 0.8333, 0.4471], ["C", 0.5, 0.3333, 0.4471], ["C", 0.6667, 0.6667, 0.4471], ["C", 0.8333, 0.0, 0.4471], ["C", 0.6667, 0.1667, 0.4471], ["C", 0.8333, 0.5, 0.4471], ["C", 0.0, 0.8333, 0.4471], ["C", 0.0, 0.3333, 0.4471], ["Si", 0.1667, 0.6667, 0.4083], ["Si", 0.3333, 0.0, 0.4083], ["Si", 0.1667, 0.1667, 0.4083], ["Si", 0.3333, 0.5, 0.4083], ["Si", 0.5, 0.8333, 0.4083], ["Si", 0.5, 0.3333, 0.4083], ["Si", 0.6667, 0.6667, 0.4083], ["Si", 0.8333, 0.0, 0.4083], ["Si", 0.6667, 0.1667, 0.4083], ["Si", 0.8333, 0.5, 0.4083], ["Si", 0.0, 0.8333, 0.4083], ["Si", 0.0, 0.3333, 0.4083], ["C", 1.0, 0.5, 0.3955], ["C", 0.1667, 0.8333, 0.3955], ["C", 0.0, 0.0, 0.3955], ["C", 0.1667, 0.3333, 0.3955], ["C", 0.3333, 0.6667, 0.3955], ["C", 0.3333, 0.1667, 0.3955], ["C", 0.5, 0.5, 0.3955], ["C", 0.6667, 0.8333, 0.3955], ["C", 0.5, 1.0, 0.3955], ["C", 0.6667, 0.3333, 0.3955], ["C", 0.8333, 0.6667, 0.3955], ["C", 0.8333, 0.1667, 0.3955], ["Si", 1.0, 0.5, 0.3565], ["Si", 0.1667, 0.8333, 0.3565], ["Si", 0.0, 0.0, 0.3565], ["Si", 0.1667, 0.3333, 0.3565], ["Si", 0.3333, 0.6667, 0.3565], ["Si", 0.3333, 0.1667, 0.3565], ["Si", 0.5, 0.5, 0.3565], ["Si", 0.6667, 0.8333, 0.3565], ["Si", 0.5, 1.0, 0.3565], ["Si", 0.6667, 0.3333, 0.3565], ["Si", 0.8333, 0.6667, 0.3565], ["Si", 0.8333, 0.1667, 0.3565], ["C", 0.1667, 0.6667, 0.3435], ["C", 0.3333, 0.0, 0.3435], ["C", 0.1667, 0.1667, 0.3435], ["C", 0.3333, 0.5, 0.3435], ["C", 0.5, 0.8333, 0.3435], ["C", 0.5, 0.3333, 0.3435], ["C", 0.6667, 0.6667, 0.3435], ["C", 0.8333, 0.0, 0.3435], ["C", 0.6667, 0.1667, 0.3435], ["C", 0.8333, 0.5, 0.3435], ["C", 0.0, 0.8333, 0.3435], ["C", 0.0, 0.3333, 0.3435], ["H", 0.1667, 0.6667, 0.3215], ["H", 0.3333, 0.0, 0.3215], ["H", 0.1667, 0.1667, 0.3215], ["H", 0.3333, 0.5, 0.3215], ["H", 0.5, 0.8333, 0.3215], ["H", 0.5, 0.3333, 0.3215], ["H", 0.6667, 0.6667, 0.3215], ["H", 0.8333, 0.0, 0.3215], ["H", 0.6667, 0.1667, 0.3215], ["H", 0.8333, 0.5, 0.3215], ["H", 0.0, 0.8333, 0.3215], ["H", 0.0, 0.3333, 0.3215], ["Si", 0.0011, 0.4994, 0.9999], ["Si", 0.1706, 0.8414, 0.9996], ["Si", 0.9979, 0.9938, 0.0001], ["Si", 0.1645, 0.3325, 0.9993], ["Si", 0.3361, 0.6685, 0.9993], ["Si", 0.3437, 0.17, 0.0015], ["Si", 0.5009, 0.5005, 0.0002], ["Si", 0.6705, 0.8387, 0.9976], ["Si", 0.4957, 0.9958, 0.9996], ["Si", 0.6666, 0.3355, 0.0015], ["Si", 0.8385, 0.6693, 0.0012], ["Si", 0.8304, 0.1699, 0.0016], ["C", 0.1685, 0.67, 0.0113], ["C", 0.3349, 0.0012, 0.0142], ["C", 0.169, 0.1656, 0.0106], ["C", 0.3323, 0.4995, 0.012], ["C", 0.5028, 0.8331, 0.0123], ["C", 0.5026, 0.338, 0.0145], ["C", 0.6688, 0.6697, 0.0117], ["C", 0.8352, 0.0028, 0.0124], ["C", 0.6623, 0.1655, 0.0133], ["C", 0.8354, 0.5008, 0.0127], ["C", 0.0032, 0.8341, 0.0142], ["C", 0.0012, 0.3342, 0.0138], ["Si", 0.167, 0.6675, 0.0511], ["Si", 0.3335, 0.9998, 0.0522], ["Si", 0.1668, 0.1662, 0.0511], ["Si", 0.3328, 0.4998, 0.0513], ["Si", 0.5009, 0.8333, 0.0513], ["Si", 0.5004, 0.3341, 0.0524], ["Si", 0.6667, 0.6676, 0.0512], ["Si", 0.8332, 0.9999, 0.0515], ["Si", 0.665, 0.1658, 0.0519], ["Si", 0.8338, 0.5, 0.0518], ["Si", 0.001, 0.8336, 0.0522], ["Si", 0.0005, 0.3336, 0.052], ["C", 0.1667, 0.5, 0.0646], ["C", 0.3333, 0.8333, 0.0646], ["C", 0.1667, 1.0, 0.0646], ["C", 0.3333, 0.3333, 0.0646], ["C", 0.5, 0.6667, 0.0646], ["C", 0.5, 0.1667, 0.0646], ["C", 0.6667, 0.5, 0.0646], ["C", 0.8333, 0.8333, 0.0646], ["C", 0.6667, 1.0, 0.0646], ["C", 0.8333, 0.3333, 0.0646], ["C", 0.0, 0.6667, 0.0646], ["C", 0.0, 0.1667, 0.0646], ["Si", 0.1667, 0.5, 0.1036], ["Si", 0.3333, 0.8333, 0.1036], ["Si", 0.1667, 1.0, 0.1036], ["Si", 0.3333, 0.3333, 0.1036], ["Si", 0.5, 0.6667, 0.1036], ["Si", 0.5, 0.1667, 0.1036], ["Si", 0.6667, 0.5, 0.1036], ["Si", 0.8333, 0.8333, 0.1036], ["Si", 0.6667, 1.0, 0.1036], ["Si", 0.8333, 0.3333, 0.1036], ["Si", 0.0, 0.6667, 0.1036], ["Si", 0.0, 0.1667, 0.1036], ["C", 0.1667, 0.6667, 0.1165], ["C", 0.3333, 0.0, 0.1165], ["C", 0.1667, 0.1667, 0.1165], ["C", 0.3333, 0.5, 0.1165], ["C", 0.5, 0.8333, 0.1165], ["C", 0.5, 0.3333, 0.1165], ["C", 0.6667, 0.6667, 0.1165], ["C", 0.8333, 0.0, 0.1165], ["C", 0.6667, 0.1667, 0.1165], ["C", 0.8333, 0.5, 0.1165], ["C", 0.0, 0.8333, 0.1165], ["C", 0.0, 0.3333, 0.1165], ["Si", 0.1667, 0.6667, 0.1554], ["Si", 0.3333, 0.0, 0.1554], ["Si", 0.1667, 0.1667, 0.1554], ["Si", 0.3333, 0.5, 0.1554], ["Si", 0.5, 0.8333, 0.1554], ["Si", 0.5, 0.3333, 0.1554], ["Si", 0.6667, 0.6667, 0.1554], ["Si", 0.8333, 0.0, 0.1554], ["Si", 0.6667, 0.1667, 0.1554], ["Si", 0.8333, 0.5, 0.1554], ["Si", 0.0, 0.8333, 0.1554], ["Si", 0.0, 0.3333, 0.1554], ["C", 1.0, 0.5, 0.1682], ["C", 0.1667, 0.8333, 0.1682], ["C", 0.0, 0.0, 0.1682], ["C", 0.1667, 0.3333, 0.1682], ["C", 0.3333, 0.6667, 0.1682], ["C", 0.3333, 0.1667, 0.1682], ["C", 0.5, 0.5, 0.1682], ["C", 0.6667, 0.8333, 0.1682], ["C", 0.5, 1.0, 0.1682], ["C", 0.6667, 0.3333, 0.1682], ["C", 0.8333, 0.6667, 0.1682], ["C", 0.8333, 0.1667, 0.1682], ["Si", 1.0, 0.5, 0.2072], ["Si", 0.1667, 0.8333, 0.2072], ["Si", 0.0, 0.0, 0.2072], ["Si", 0.1667, 0.3333, 0.2072], ["Si", 0.3333, 0.6667, 0.2072], ["Si", 0.3333, 0.1667, 0.2072], ["Si", 0.5, 0.5, 0.2072], ["Si", 0.6667, 0.8333, 0.2072], ["Si", 0.5, 1.0, 0.2072], ["Si", 0.6667, 0.3333, 0.2072], ["Si", 0.8333, 0.6667, 0.2072], ["Si", 0.8333, 0.1667, 0.2072], ["C", 0.1667, 0.6667, 0.2201], ["C", 0.3333, 0.0, 0.2201], ["C", 0.1667, 0.1667, 0.2201], ["C", 0.3333, 0.5, 0.2201], ["C", 0.5, 0.8333, 0.2201], ["C", 0.5, 0.3333, 0.2201], ["C", 0.6667, 0.6667, 0.2201], ["C", 0.8333, 0.0, 0.2201], ["C", 0.6667, 0.1667, 0.2201], ["C", 0.8333, 0.5, 0.2201], ["C", 0.0, 0.8333, 0.2201], ["C", 0.0, 0.3333, 0.2201], ["H", 0.1667, 0.6667, 0.2421], ["H", 0.3333, 0.0, 0.2421], ["H", 0.1667, 0.1667, 0.2421], ["H", 0.3333, 0.5, 0.2421], ["H", 0.5, 0.8333, 0.2421], ["H", 0.5, 0.3333, 0.2421], ["H", 0.6667, 0.6667, 0.2421], ["H", 0.8333, 0.0, 0.2421], ["H", 0.6667, 0.1667, 0.2421], ["H", 0.8333, 0.5, 0.2421], ["H", 0.0, 0.8333, 0.2421], ["H", 0.0, 0.3333, 0.2421], ["Nb", 0.5151, 0.8834, 0.6206], ["O", 0.6474, 0.492, 0.6903], ["O", 0.0701, 0.6602, 0.8771], ["O", 0.0557, 0.4711, 0.7152], ["Nb", 0.7982, 0.1023, 0.6656], ["O", 0.7167, 0.048, 0.8607], ["O", 0.2126, 0.9964, 0.7962], ["O", 0.4699, 0.9765, 0.9667], ["O", 0.6796, 0.3243, 0.8773], ["O", 0.1367, 0.152, 0.8546], ["O", 0.3347, 0.8554, 0.9178], ["B", 0.9916, 0.8278, 0.6038], ["O", 0.3938, 0.8161, 0.7997], ["O", 0.9059, 0.1204, 0.9271], ["B", 0.3216, 0.5069, 0.8371], ["O", 0.9744, 0.3877, 0.9116], ["B", 0.4614, 0.5322, 0.6244], ["O", 0.1542, 0.3373, 0.5984], ["B", 0.9272, 0.3836, 0.7039], ["O", 0.2621, 0.0964, 0.9153], ["O", 0.8821, 0.0846, 0.6935], ["O", 0.5413, 0.8331, 0.8377], ["O", 0.1993, 0.1891, 0.7044], ["B", 0.1098, 0.4274, 0.7384], ["O", 0.1439, 0.513, 0.6491], ["B", 0.4597, 0.4773, 0.9399], ["O", 0.3847, 0.4126, 0.64], ["O", 0.9868, 0.9494, 0.593], ["O", 0.1322, 0.7329, 0.7755], ["O", 0.6534, 0.3351, 0.9678], ["B", 0.4397, 0.7488, 0.8178], ["O", 0.3174, 0.1641, 0.5983], ["B", 0.5823, 0.1678, 0.8101], ["O", 0.6525, 0.1015, 0.6286], ["Nb", 0.0981, 0.5179, 0.8813], ["B", 0.0231, 0.3859, 0.6545], ["O", 0.9939, 0.868, 0.6345], ["O", 0.9739, 0.2668, 0.6383], ["O", 0.0854, 0.119, 0.8062], ["B", 0.1832, 0.1073, 0.7902], ["O", 0.6535, 0.1288, 0.6853], ["O", 0.0174, 0.6734, 0.6464], ["O", 0.0627, 0.4755, 0.7652], ["B", 0.5298, 0.2381, 0.955], ["O", 0.5523, 0.1638, 0.7256], ["O", 0.33, 0.6913, 0.597], ["B", 0.8231, 0.9973, 0.8628], ["O", 0.3963, 0.6064, 0.8164], ["O", 0.6234, 0.6949, 0.6798], ["O", 0.5032, 0.6693, 0.6364], ["B", 0.5786, 0.7482, 0.6598], ["O", 0.8662, 0.8105, 0.9279], ["B", 0.0428, 0.0977, 0.833], ["O", 0.3414, 0.6681, 0.9655], ["O", 0.2426, 0.5381, 0.8545], ["Nb", 0.9812, 0.3164, 0.9458], ["O", 0.862, 0.6882, 0.9678], ["Nb", 0.7497, 0.2655, 0.8527], ["Nb", 0.336, 0.2129, 0.6365], ["B", 0.5063, 0.3922, 0.6991], ["O", 0.9756, 0.954, 0.9668], ["O", 0.678, 0.3016, 0.599], ["O", 0.2653, 0.4909, 0.738], ["O", 0.2491, 0.1935, 0.7683], ["Nb", 0.3317, 0.9939, 0.9388], ["O", 0.8651, 0.693, 0.597], ["B", 0.6687, 0.2034, 0.7087], ["O", 0.6891, 0.3018, 0.8162], ["O", 0.5879, 0.8738, 0.9132], ["O", 0.2312, 0.0774, 0.6631], ["O", 0.5033, 0.5246, 0.5985], ["B", 0.0962, 0.6037, 0.7701], ["O", 0.5597, 0.0697, 0.8329], ["B", 0.9479, 0.7463, 0.6524], ["O", 0.9975, 0.4792, 0.9663], ["Nb", 0.4094, 0.7206, 0.929], ["O", 0.4279, 0.2761, 0.6817], ["O", 0.8976, 0.0253, 0.8386], ["O", 0.1277, 0.8207, 0.597], ["O", 0.3854, 0.3418, 0.9291], ["O", 0.521, 0.1721, 0.9312], ["O", 0.0868, 0.1353, 0.6277], ["B", 0.0311, 0.2273, 0.613], ["O", 0.4963, 0.489, 0.9671], ["B", 0.2906, 0.1451, 0.6904], ["O", 0.3894, 0.1774, 0.9684], ["O", 0.9471, 0.3642, 0.8558], ["B", 0.9735, 0.9981, 0.634], ["O", 0.8229, 0.1889, 0.9684], ["O", 0.683, 0.8566, 0.9638], ["O", 0.7983, 0.3193, 0.7174], ["B", 0.3263, 0.2409, 0.9087], ["O", 0.1441, 0.3275, 0.9651], ["Nb", 0.7768, 0.9267, 0.9256], ["O", 0.5128, 0.2147, 0.6354], ["O", 0.846, 0.7069, 0.6717], ["B", 0.7052, 0.6279, 0.6809], ["B", 0.9077, 0.8163, 0.9545], ["O", 0.3677, 0.9449, 0.7439], ["O", 0.4991, 0.602, 0.9259], ["B", 0.5989, 0.9741, 0.8431], ["Nb", 0.3265, 0.9259, 0.7805], ["O", 0.6391, 0.8551, 0.5959], ["O", 0.4668, 0.9856, 0.5945], ["O", 0.3253, 0.3808, 0.8384], ["O", 0.4968, 0.1118, 0.7884], ["O", 0.8454, 0.9727, 0.6424], ["Nb", 0.1584, 0.6588, 0.6245], ["O", 0.1833, 0.8741, 0.9661], ["O", 0.9032, 0.1564, 0.5956], ["O", 0.3383, 0.295, 0.8825], ["O", 0.0545, 0.2731, 0.7402], ["O", 0.4511, 0.4014, 0.7233], ["B", 0.4123, 0.0554, 0.7235], ["B", 0.6139, 0.2026, 0.6201], ["O", 0.3305, 0.8164, 0.6389], ["O", 0.597, 0.8851, 0.6591], ["O", 0.9219, 0.351, 0.6753], ["O", 0.8284, 0.934, 0.8852], ["Nb", 0.2445, 0.301, 0.7364], ["B", 0.2672, 0.2751, 0.8585], ["O", 0.2532, 0.5833, 0.9097], ["O", 0.0298, 0.524, 0.5972], ["O", 0.3095, 0.0436, 0.7068]]}, "definitions": "The barrier for holes is the channel's valence edge less the insulator's, and that for electrons is the insulator's conduction edge less the channel's. By our own rule, the glass's valence edge passes over one filled level for every 20 anions, which in oxides usually puts it 0.2 to 0.7 eV under the highest, and with nitrogen can put it further. Its conduction edge passes over up to as many empty levels that are spread over fewer than ten atoms.", "run_times": ["r²SCAN and HSE06 on the channel's crystal (8 atoms): 8 s on 16 vCPUs (Intel Xeon).", "melt, quench and vibrations of the glass with PET-MAD, 6 runs (112 atoms): 1,916 to 3,108 s each on 4 vCPUs (AMD EPYC).", "r²SCAN relaxation of the glass in the DFT code, 6 runs (112 atoms): 292 to 1,281 s each on 16 vCPUs (AMD EPYC, Intel Xeon).", "levels of the glass in the DFT code, once with HSE06 and twice with dielectric-dependent PBE0, 6 runs (112 atoms): 316 to 474 s each on 16 vCPUs (AMD EPYC, Intel Xeon).", "melt and quench of the insulator on the channel with PET-MAD, 10 runs (292 atoms): 987 to 1,894 s each on 16 vCPUs (AMD EPYC, Intel Xeon).", "r²SCAN relaxation of the stack in the DFT code, 10 runs (388 atoms): 258 to 511 s each on 16 vCPUs (AMD EPYC, Intel Xeon)."]}